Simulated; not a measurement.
{"material": "amorphous Si₅₆Mg₃₆Al₈ oxide", "nominal_atomic_percent": {"Al": 3.08, "Mg": 13.85, "O": 61.54, "Si": 21.54}, "how_its_cells_were_made": "The learned potential PET-MAD-S 1.6 cooled 6 melts of about 100 atoms (starting temperature 3600 to 4100 K) at 79 to 90 K/ps, with its pressure corrected to DFT's, to 45% of their starting temperature, and then to 300 K in a few ps. VASP, in r²SCAN+rVV10 without spin, then relaxed each glass's atoms and volume at 0 K. Springs kept the hot anions from pairing. So fast a quench leaves more disorder than a real glass has, and the composition may really crystallise or unmix.", "cell": "Number 5 of 6. One cell's values scatter about the glass's.", "atoms_in_the_cell": {"Al": 4, "Mg": 14, "O": 62, "Si": 21}, "structure": {"method": "A learned potential's quench, last relaxed in r²SCAN+rVV10 by our DFT code.", "cubic_cell_side_angstrom": 10.919, "positions_angstrom": {"Al": [[2.33, 4.59, 1.47], [5.94, 8.37, 7.03], [0.85, 8.77, 7.16], [6.34, 5.53, 10.75]], "Mg": [[10.01, 1.51, 10.25], [7.45, 1.22, 5.77], [10.71, 4.22, 10.11], [3.26, 10.38, 2.55], [2.31, 6.14, 4.27], [7.38, 5.26, 5.64], [2.32, 0.1, 10.2], [0.68, 9.05, 4.2], [10.37, 7.41, 9.79], [7.69, 2.89, 8.45], [0.58, 4.0, 4.77], [2.97, 8.09, 8.82], [6.07, 0.92, 3.04], [1.34, 0.8, 6.42]], "O": [[3.15, 6.18, 8.89], [7.36, 6.01, 1.17], [10.52, 2.93, 0.62], [0.34, 7.22, 6.49], [1.51, 5.35, 0.08], [1.86, 3.67, 9.24], [3.62, 3.21, 7.51], [6.56, 1.59, 7.59], [6.75, 9.94, 7.1], [0.5, 10.01, 5.96], [5.94, 8.82, 0.26], [9.79, 3.23, 3.34], [0.42, 5.9, 4.18], [6.96, 6.5, 9.46], [2.47, 4.45, 5.32], [2.64, 8.79, 7.0], [0.35, 1.3, 2.54], [3.73, 1.85, 9.83], [4.81, 5.84, 0.57], [10.35, 4.64, 6.6], [9.32, 7.88, 0.78], [9.7, 5.76, 2.26], [0.45, 2.46, 6.13], [9.57, 5.69, 10.53], [8.74, 6.18, 4.76], [5.42, 5.28, 3.23], [7.65, 4.66, 7.55], [2.4, 8.04, 4.48], [5.06, 2.58, 3.08], [8.77, 2.41, 6.53], [3.05, 5.87, 2.47], [6.93, 6.95, 6.84], [9.71, 10.26, 1.88], [0.47, 0.21, 0.09], [1.23, 3.79, 2.6], [10.09, 2.9, 8.68], [7.75, 2.92, 1.7], [7.25, 3.79, 4.17], [0.77, 8.58, 8.9], [5.07, 8.36, 8.59], [1.34, 9.86, 2.46], [4.38, 0.2, 7.17], [3.36, 10.34, 4.85], [5.7, 0.75, 4.97], [6.67, 3.84, 10.3], [3.47, 9.44, 10.21], [1.86, 1.15, 8.33], [4.84, 8.26, 5.69], [5.67, 1.74, 0.69], [0.52, 5.72, 8.72], [8.07, 1.73, 10.24], [5.22, 10.22, 2.44], [7.5, 8.88, 2.42], [5.71, 10.74, 9.45], [9.95, 8.11, 3.36], [9.24, 6.72, 8.08], [3.18, 0.78, 1.12], [7.92, 1.31, 3.77], [5.03, 7.7, 2.48], [3.49, 3.45, 0.93], [5.05, 3.9, 5.42], [3.21, 1.86, 5.44]], "Si": [[5.89, 0.18, 7.88], [5.07, 9.33, 9.91], [9.08, 8.81, 2.12], [5.94, 8.89, 1.89], [3.55, 3.43, 5.91], [10.58, 6.07, 7.34], [8.22, 2.79, 3.24], [8.9, 6.23, 0.95], [3.35, 8.79, 5.54], [4.63, 6.17, 2.11], [0.32, 10.85, 1.68], [9.89, 6.42, 3.74], [2.0, 5.3, 9.44], [10.14, 3.01, 7.04], [2.77, 2.45, 8.66], [7.05, 2.53, 0.27], [0.01, 2.84, 2.17], [7.65, 6.18, 8.08], [5.59, 3.81, 3.86], [4.04, 2.01, 0.55], [4.27, 0.59, 5.6]]}}, "density": {"method": "The volume that VASP's r²SCAN+rVV10 gave after the learned potential's quench.", "known_error": "It was 4% from the measured density (root mean square) in 45 oxide glasses and dense films.", "g_per_cm3": 2.59}, "thermal_conductivity": {"method": "Calculated by the harmonic theory of Allen and Feldman, in r²SCAN+rVV10 without spin, by our plane-wave PAW DFT code. That relaxed the cell's atoms again at its volume, to 0.003 eV/Å, and found its force constants by perturbation theory, at 500 eV and Γ. They were interpolated to 4×4×4 wavevectors, with the long-ranged forces of the Born charges. A mode's diffusivity sums its couplings to the others by the heat flux, and we gave that sum's delta function a Gaussian's standard deviation of 1.4 meV, which is four spacings of the lower half of the modes. The modes have Bose–Einstein statistics, and the structure is frozen at every temperature. Anharmonicity, the long free paths of sound waves, any electrons' heat and a film's interfaces are left out.", "known_error": "It usually reads low, and it failed its check on films. For about 55 bulk oxide glasses at room temperature, it gave a median 0.8 of the measured value, and 0.65 to 1.1 for eight in ten. About a quarter of those were measured as diffusivities, which we multiplied by our own heat capacities. For 19 oxide and nitride films the median was 0.8 too, but that range was 0.5 to 1.6, and it predicted the changes between one laboratory's films no better than assuming none. In–Zn and In–Ga–Zn oxides read 0.45 to 0.75, and no oxide of Hf or Zr could be checked. Other temperatures are nearly unchecked, and the cold values can be much lower still, as Si₃N₄'s was at 100 K.", "at_300_k_w_per_m_k": 0.956, "along_x_y_and_z_at_300_k_w_per_m_k": [0.975, 1.0, 0.893], "by_temperature_w_per_m_k": {"100 K": 0.445, "150 K": 0.646, "200 K": 0.786, "250 K": 0.885, "300 K": 0.956, "400 K": 1.05, "500 K": 1.11, "600 K": 1.14}}, "dielectric_response": {"method": "Perturbation theory in r²SCAN+rVV10 by our DFT code, on a shifted 2×2×2 mesh, with the ions' part from the harmonic modes at Γ. One soft mode can dominate that part in a cell.", "known_error": "These weren't themselves checked against measurements. In 356 oxide cells both constants were a median 2% above those of a method in VASP, whose static constant erred by about 25% against measured oxides. That one was 1.6 to 1.8 times too high for five of nine films with much La or Zr, and only 0.4 to 0.6 of the four highest measured constants, those of Nb₂O₅, SrTa₂O₆, LaLuO₃ and a bismuth borate.", "electronic_dielectric_constant": 2.42, "static_dielectric_constant": 5.74, "mean_born_charges_e": {"Al": 2.57, "Mg": 2.02, "O": -1.66, "Si": 3.06}}, "run_times": ["r²SCAN+rVV10 relaxation, perturbation theory with a field and Allen–Feldman sums in our DFT code (101 atoms): 404 s on 16 vCPUs (AMD EPYC)."]}